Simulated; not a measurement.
{"material": "amorphous Ge₂₃In₇S₄₀Se₃₀", "family": "selector and phase-change alloys", "design": {"base": "S", "second": "In", "second_percent": 7, "third": "Se", "third_percent": 30, "fourth": "Ge", "fourth_percent": 23}, "nominal_atomic_percent": {"Ge": 23.0, "In": 7.0, "S": 40.0, "Se": 30.0}, "method": "One cell of this glass, which learned potentials quenched from the melt and DFT then relaxed. One cell's values scatter about the glass's. The melts were cooled under a load, which was chosen to bring six trial glasses near their measured densities. So fast a quench leaves more disorder than a real glass has, and the composition may really crystallise or unmix. VASP then calculated the cells in r²SCAN+rVV10 at one k-point, without spin. A cell counts as relaxed if no force is over 0.15 eV/Å. A learned potential proposes how the ions follow a strain or a field, and directions in which it slides are pinned. That can leave one cell's modulus a fifth too high. The moduli are Voigt's averages, an upper bound. Neighbours are counted within 0.4 Å of the sum of their covalent radii but not across four-membered rings, and their means are over the atoms. The mean bond length averages each kind of bond's median. The formation energy is from the elements' crystals and molecules, whose runs had their own cutoff and k-meshes, with no correction. The electrons' responses are plain r²SCAN's. The spectrum is of independent electrons on a finer mesh, with the empty bands raised by HSE06's shift. Tauc's line is fitted where α is 100,000 to 400,000 per cm. The index is at 1550 nm, from that spectrum alone. The index leaves out the defects' absorption, below the Tauc gap or under 0.25 eV in r²SCAN. A nearly gapless cell's index can be a fifth from the others'.", "check_against_measurements": {"summary": "Against measurements on chalcogenide films and glasses, this method's mean error, and its root-mean-square error in a change, were: density 3% low and 4% (32 cases, and 1 with no value); Young's modulus 14% low and 20% (32 cases); index 7% high and 11% (18 cases); dielectric constant κ 4% high and 24% (8 cases, and 2 with no value); Tauc gap 22% low and 29% (27 cases). Over amorphous materials of all sorts, they were 1% high and 2% for 50 bond lengths, and 1% high and 13% for 53 coordination numbers. Between like materials the Tauc gap did no better than predicting no change. There were too few cases to judge dielectric constant κ. No formation energy or thermal conductivity was compared.", "properties": {"density": {"bar": "met", "least_change_taken_as_resolved": "10%"}, "Young's modulus": {"bar": "missed, with an error in a change of 20%, against a bar of 13% and 44% for predicting no change", "least_change_taken_as_resolved": "22%"}, "refractive index": {"bar": "missed, with an error in a change of 11%, against a bar of 3.5% and 22% for predicting no change", "least_change_taken_as_resolved": "13%"}, "mean bond length": {"bar": "missed, with an error in a change of 2.7% among films, against a bar of 2% and 22% for predicting no change", "least_change_taken_as_resolved": "4%"}, "mean coordination number": {"bar": "missed, with an error in a change of 13% (15% among films), against a bar of 10% and 69% for predicting no change", "least_change_taken_as_resolved": "17%"}}, "failed": {"Tauc gap, between like materials": "an error in a change of 29%, against a bar of 9% and 24% for predicting no change"}}, "atoms_in_the_cell": {"Ge": 23, "In": 8, "S": 40, "Se": 30}, "density_g_per_cm3": 3.647, "youngs_modulus_gpa": 18.904, "mean_coordination": 2.713, "mean_bond_length_angstrom": 2.359, "formation_energy_ev_per_atom": -0.269, "bulk_modulus_gpa": 15.497, "shear_modulus_gpa": 7.289, "failures": [], "structure_from_the_learned_potential": {"cubic_cell_side_angstrom": 14.089, "positions_angstrom": {"Ge": [[8.416, 1.514, 1.716], [4.35, 9.578, 10.695], [1.843, 1.004, 12.547], [1.02, 4.281, 3.532], [13.39, 1.108, 3.849], [6.636, 2.117, 4.277], [7.128, 11.562, 9.639], [13.19, 2.74, 10.925], [1.484, 10.691, 5.41], [5.675, 8.872, 7.678], [5.771, 4.535, 12.537], [9.399, 11.757, 6.85], [4.548, 7.488, 13.508], [8.16, 4.087, 6.647], [8.779, 4.969, 0.247], [9.209, 6.493, 2.737], [7.75, 2.457, 9.063], [12.251, 8.505, 10.359], [4.744, 2.452, 10.744], [7.295, 12.278, 0.785], [2.588, 7.664, 3.41], [13.102, 11.426, 3.679], [12.819, 5.663, 10.93]], "In": [[10.012, 9.777, 4.511], [13.439, 14.0, 6.86], [10.371, 0.317, 10.142], [4.448, 0.171, 0.946], [5.981, 7.916, 4.7], [10.072, 11.285, 12.547], [3.102, 1.965, 5.438], [12.377, 11.673, 9.826]], "S": [[6.463, 4.16, 5.168], [3.702, 8.728, 8.745], [1.136, 0.331, 4.923], [12.375, 1.685, 9.185], [4.647, 5.368, 0.148], [1.218, 11.28, 3.28], [6.15, 6.871, 6.929], [9.92, 9.618, 6.968], [0.451, 13.43, 9.01], [9.102, 13.631, 0.968], [1.88, 5.041, 6.687], [11.764, 13.113, 11.767], [8.877, 2.082, 10.877], [13.788, 1.545, 12.699], [11.929, 10.51, 0.118], [1.812, 11.879, 8.634], [13.65, 10.746, 13.239], [8.794, 1.65, 3.921], [3.035, 3.4, 3.458], [8.725, 1.953, 7.101], [7.52, 4.643, 8.696], [7.825, 5.433, 12.372], [10.985, 12.935, 8.078], [8.444, 12.631, 11.049], [2.076, 12.837, 12.54], [5.843, 13.059, 13.437], [8.208, 8.376, 3.41], [0.201, 4.58, 5.631], [4.402, 6.455, 3.563], [11.818, 6.663, 9.2], [13.784, 9.74, 9.375], [7.496, 5.247, 2.053], [5.861, 2.31, 12.675], [10.489, 9.837, 10.482], [4.669, 4.679, 10.606], [2.759, 1.442, 10.563], [4.221, 12.541, 2.68], [11.582, 4.054, 11.803], [5.74, 1.426, 9.055], [2.445, 7.587, 12.798]], "Se": [[13.002, 7.513, 12.376], [12.179, 9.327, 3.199], [5.31, 0.598, 5.426], [2.499, 9.695, 12.188], [0.945, 6.322, 2.303], [2.533, 1.796, 0.528], [2.931, 12.099, 6.781], [3.008, 9.545, 1.955], [7.373, 12.724, 7.585], [9.771, 2.809, 0.282], [10.4, 6.656, 0.696], [4.893, 11.865, 10.327], [0.673, 12.489, 0.113], [2.548, 3.164, 7.64], [9.837, 5.743, 6.301], [13.3, 11.326, 6.096], [13.495, 2.938, 2.36], [1.87, 8.375, 5.626], [9.564, 12.331, 4.583], [0.653, 4.433, 10.346], [8.374, 10.297, 0.191], [6.092, 2.197, 1.874], [5.968, 8.13, 11.713], [5.125, 9.023, 1.14], [11.926, 1.53, 5.617], [12.471, 13.387, 2.499], [10.766, 5.449, 4.193], [7.474, 9.265, 9.21], [5.66, 10.243, 5.737], [6.375, 12.255, 3.024]]}}, "structure_relaxed_by_dft": {"cubic_cell_side_angstrom": 14.164, "positions_angstrom": {"Ge": [[8.423, 1.558, 1.715], [4.347, 9.585, 10.753], [1.831, 0.961, 12.609], [1.063, 4.382, 3.57], [13.536, 1.197, 3.906], [6.644, 2.132, 4.283], [7.124, 11.589, 9.664], [13.256, 2.759, 11.001], [1.548, 10.775, 5.45], [5.648, 8.898, 7.691], [5.792, 4.528, 12.624], [9.434, 11.822, 6.896], [4.558, 7.495, 13.586], [8.174, 4.092, 6.678], [8.815, 4.989, 0.252], [9.282, 6.497, 2.759], [7.76, 2.449, 9.097], [12.321, 8.577, 10.453], [4.764, 2.431, 10.813], [7.362, 12.336, 0.738], [2.631, 7.762, 3.414], [13.244, 11.59, 3.72], [12.882, 5.709, 11.015]], "In": [[10.102, 9.883, 4.514], [13.553, 14.079, 6.879], [10.411, 0.318, 10.168], [4.52, 0.13, 0.996], [6.028, 7.96, 4.704], [10.082, 11.397, 12.533], [3.136, 2.078, 5.495], [12.436, 11.766, 9.823]], "S": [[6.466, 4.17, 5.193], [3.686, 8.75, 8.794], [1.197, 0.37, 4.959], [12.467, 1.673, 9.264], [4.655, 5.367, 0.155], [1.278, 11.396, 3.308], [6.099, 6.884, 6.943], [9.993, 9.688, 6.992], [0.451, 13.485, 9.062], [9.113, 13.731, 0.976], [1.96, 5.116, 6.707], [11.815, 13.178, 11.832], [8.904, 2.092, 10.915], [13.868, 1.589, 12.806], [11.974, 10.657, 0.178], [1.759, 11.88, 8.655], [13.702, 10.816, 13.425], [8.795, 1.642, 3.923], [3.067, 3.459, 3.455], [8.739, 1.952, 7.127], [7.501, 4.638, 8.725], [7.85, 5.426, 12.445], [11.027, 13.042, 8.085], [8.434, 12.709, 11.065], [2.003, 12.864, 12.501], [5.81, 13.008, 13.519], [8.306, 8.397, 3.445], [0.261, 4.706, 5.662], [4.424, 6.516, 3.524], [11.921, 6.735, 9.272], [13.868, 9.809, 9.48], [7.531, 5.295, 2.052], [5.852, 2.291, 12.765], [10.536, 9.912, 10.513], [4.716, 4.667, 10.674], [2.764, 1.435, 10.633], [4.394, 12.567, 2.841], [11.628, 4.08, 11.846], [5.763, 1.381, 9.134], [2.446, 7.605, 12.893]], "Se": [[13.055, 7.566, 12.472], [12.293, 9.5, 3.156], [5.281, 0.571, 5.343], [2.482, 9.705, 12.231], [1.0, 6.401, 2.297], [2.498, 1.643, 0.579], [2.959, 12.171, 6.857], [3.068, 9.627, 1.918], [7.397, 12.789, 7.636], [9.8, 2.822, 0.282], [10.48, 6.64, 0.705], [4.893, 11.882, 10.396], [0.677, 12.59, 0.085], [2.539, 3.215, 7.71], [9.854, 5.739, 6.331], [13.423, 11.384, 6.143], [13.594, 3.038, 2.417], [1.916, 8.45, 5.638], [9.629, 12.439, 4.641], [0.651, 4.466, 10.455], [8.524, 10.376, 0.212], [6.095, 2.223, 1.877], [5.972, 8.14, 11.77], [5.175, 9.067, 1.114], [12.035, 1.562, 5.657], [12.599, 13.542, 2.54], [10.787, 5.401, 4.224], [7.468, 9.297, 9.216], [5.643, 10.286, 5.754], [6.467, 11.952, 2.965]]}}, "run_times": ["melt and quench on a learned NEP in LAMMPS, and an anneal on PET-MAD-S 1.6, 6 runs (99 to 101 atoms): 728 to 849 s each on 4 vCPUs (Intel Xeon).", "r²SCAN+rVV10 relaxation in VASP, 6 runs (99 to 101 atoms): 244 to 12,829 s each on 16 vCPUs (AMD EPYC, Intel Xeon).", "r²SCAN response to a field in VASP, 3 runs (99 to 101 atoms): 1,960 to 2,627 s each on 16 vCPUs (AMD EPYC).", "r²SCAN+rVV10 force constants in VASP, 3 runs (99 to 101 atoms): 409 to 1,166 s each on 16 vCPUs (AMD EPYC, Intel Xeon).", "r²SCAN+rVV10 elastic constants in VASP, 6 runs (99 to 101 atoms): 1,334 to 5,867 s each on 16 vCPUs (AMD EPYC).", "HSE06 levels in VASP, 4 runs (99 to 101 atoms): 189 to 2,837 s each on 16 vCPUs (AMD EPYC).", "r²SCAN optical spectrum in VASP, 4 runs (99 to 101 atoms): 641 to 1,178 s each on 16 vCPUs (AMD EPYC).", "r²SCAN response to a field in VASP, with no result: 154 s on 16 vCPUs (AMD EPYC)."]}